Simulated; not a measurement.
{"formula": "ScVF7", "space_group": "Cmcm", "property": "lattice thermal conductivity", "of": {"temperature_K": 300}, "method": {"name": "harmonic phonons by finite displacements in r²SCAN+U", "program": "Our DFT code for the forces and phonopy 4.13 for the interpolation, with our own scripts for the force constants and sums", "known_error": "In our tests of r²SCAN, 11 of 136 crystals with a measured structure had an imaginary mode, and in 7 crystals whose lowest mode was at 20i to 73i cm⁻¹, VASP's lay within 9 cm⁻¹ of it."}, "notes": ["Its magnetic state has less symmetry than its space group, as has any distortion that comes with it, which can split modes, and where it makes two kinds of one named point, the softer is listed.", "Wavevectors q are in the reciprocal axes of the conventional cell. After ≡ comes the shortest equivalent one.", "The remaining notes are on the crystal's structure and ground state.", "In our tests on five chlorides and bromides, the gap in r²SCAN with a U was up to 1.5 eV too narrow. We have tested no fluoride, whose gap may be several eV too narrow.", "r²SCAN+U can choose the wrong magnetic order, or give one to a crystal that really has none.", "A U can give moments to a compound with one d electron that really has none, as it does the metal SrVO₃, and VO₂, whose ions really pair."], "caution": "Some of these results are doubtful; see the notes after them.", "structure": {"cell": {"a": 5.653, "b": 15.289, "c": 5.296}, "sites": [["Sc", "4c", 0, 0.1009, 0.25], ["V", "4c", 0, 0.3652, 0.25], ["F", "4a", 0, 0, 0], ["F", "4c", 0, 0.2466, 0.25], ["F", "4c", 0, 0.4788, 0.25], ["F", "16h", 0.2359, 0.3624, 0.5007]], "relaxed_in": "r²SCAN+U (U = 1 eV on V)", "starting_structure": "a guess, made by putting other elements into another crystal's structure, and relaxing or resizing it with learned potentials"}, "values": {"conductivity_W_per_m_K": null}, "ground_state": {"method": "r²SCAN+U", "program": "our DFT code", "energy_above_hull_meV_per_atom": 0, "magnetic_order": "antiferromagnetic"}, "notes_on_the_results": {"notes": ["No conductivity was calculated, since the Boltzmann equation needs every phonon to be real.", "There are imaginary modes at 4 of the 8 wavevectors that were calculated. The lowest calculated mode is 31i cm⁻¹ at the zone-boundary point q = (1, 0, 0) ≡ (0, 1, 0). It has 100% of its kinetic energy on F. F moves furthest. So the crystal would distort at 0 K, unless zero-point motion prevents it. Heat can make such a structure stable, which harmonic phonons can't show.", "The remaining notes are on the crystal's structure and ground state.", "The crystal's relaxation began in space group P2_1/m with 18 atoms in the primitive cell, and ended within 0.03 Å of the higher symmetry of space group Cmcm."]}, "run_times": {"this_property": ["Our DFT code, r²SCAN+U single point, 261 runs (spin-polarised): from 48 s (36 atoms, 4×4×4 k-mesh) to 4.0 min (72 atoms, 32 k-points) on 16 vCPUs, summing to 8.2 h.", "Our DFT code, PBEsol+U single point, 3 runs (36 atoms, spin-polarised): from 11 s (18 k-points) to 42 s (100 k-points) on 16 vCPUs (AMD EPYC), summing to 65 s.", "Our DFT code, PBEsol+U search for the lowest filling of the orbitals (36 atoms, 9 k-points, spin-polarised, light settings): 2.7 min on 4 vCPUs (AMD EPYC).", "Our DFT code, PBEsol+U relaxation (36 atoms, 18 k-points, spin-polarised, 6 steps): 20 s on 16 vCPUs (AMD EPYC).", "Our DFT code, PBEsol+U single point with band energies, 2 runs (36 atoms, 100 k-points, spin-polarised): 48 s (bands at 95 k-points) and 84 s (bands at 139 k-points) on 16 vCPUs (AMD EPYC).", "Our DFT code, PBEsol+U DFPT permittivity and Born charges with their ground state (36 atoms, 45 k-points, further k-points of its own for the field's response, spin-polarised): 2.8 min on 16 vCPUs (AMD EPYC).", "phonopy, phonon spectrum and thermal properties from given force constants (18 atoms): 24 s on 4 vCPUs (Intel Xeon).", "phonopy, phonon density of states from given force constants (18 atoms): 4 s on 4 vCPUs (AMD EPYC).", "Together these used 133 vCPU-hours."]}}